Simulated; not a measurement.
{"formula": "Tl2HfBr4F2", "space_group": "C2/m", "property": "spin–orbit splittings at the band edges", "method": {"name": "r²SCAN with spin–orbit coupling", "program": "dft", "known_error": "In our tests on 11 semiconductors with no atom heavier than tellurium, r²SCAN's split-off energies were typically 5% under the measured ones (in Carrier and Wei, arXiv:cond-mat/0403409), while its gaps are usually too narrow, and its spin splittings have had only one test against measurement (Sakano et al., arXiv:1205.3005)."}, "notes": ["The bands, and so the gap, were made self-consistent with spin–orbit coupling, with no atom moved.", "The crystal has an inversion, which with time reversal keeps every level twofold, so no band's spins are split.", "Coordinates of k are in the reciprocal axes of the conventional cell.", "The remaining notes are on the crystal's structure and ground state.", "The gap of a halide in r²SCAN+rVV10 is typically 25 to 35% too narrow, by our tests."], "structure": {"cell": {"a": 11.436, "b": 7.449, "c": 5.71, "beta": 101.11}, "sites": [["Tl", "4i", 0.3263, 0, 0.6841], ["Hf", "2a", 0, 0, 0], ["Br", "8j", 0.104, 0.2529, 0.7927], ["F", "4i", 0.1365, 0, 0.2679]], "relaxed_in": "r²SCAN+rVV10", "starting_structure": "a calculated one from the Alexandria database"}, "values": {"r²SCAN_gap_without_the_coupling_eV": 3.41, "r²SCAN_gap_with_the_coupling_eV": 3.37, "valence_top_at": "zone-boundary point k = (0, 0, 0.5)", "conduction_bottom_at": "Γ", "valence_spin_splitting_meV": 0, "valence_spin_splitting_coefficient_α_eV_Å": 0, "conduction_spin_splitting_meV": 0, "conduction_spin_splitting_coefficient_α_eV_Å": 0}, "ground_state": {"method": "r²SCAN+rVV10", "program": "dft", "energy_above_hull_meV_per_atom": 76, "magnetic_order": "none"}, "notes_on_the_results": {"notes": ["Without the coupling, neither edge is a threefold level that lies clear of the other bands, so no split-off energy is given."]}, "run_times": {"this_property": ["r²SCAN single point, 2 runs (9 atoms): 9 s (45 k-points) and 21 s (180 k-points) on 4 vCPUs (Intel Xeon).", "r²SCAN single point with band energies, 2 runs (9 atoms, 45 k-points): 8 s (bands at 10 k-points) and 22 s (bands at 84 k-points) on 4 vCPUs (Intel Xeon).", "r²SCAN+SOC single point with band energies (9 atoms, 45 k-points, with a search for the band edges over many further k-points): 15 s on 16 vCPUs (Intel Xeon).", "Together these used 8.0 vCPU-minutes."]}}